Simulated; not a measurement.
{"formula": "RbTh2(PO4)3", "space_group": "C2/c", "property": "band gap under pressure", "method": {"name": "r²SCAN, from cells of slightly less and more volume with the shape and atoms relaxed, at 0 K", "program": "dft", "known_error": "In our tests of r²SCAN on nine mostly stiff crystals without moments, the gap's dE/d ln V was on average 1.0 eV from the measured one and its dE/dP 7 meV per GPa, though a soft crystal's error per GPa can be many times that."}, "notes": ["The slopes leave out spin–orbit coupling, which can change them.", "The remaining notes are on the crystal's structure and ground state.", "The gap in r²SCAN is typically 20 to 30% too narrow, by our tests."], "values": {"gap_slope_with_pressure_meV_per_GPa": 43.1, "gap_slope_with_log_volume_eV": -4.07, "least_direct_gap_slope_with_log_volume_eV": -4.22, "hydrostatic_bulk_modulus_GPa": 94.5}, "structure": {"cell": {"a": 17.826, "b": 6.913, "c": 8.164, "beta": 102.45}, "sites": [["Rb", "4e", 0, 0.0947, 0.25], ["Th", "8f", 0.1542, 0.4067, 0.0331], ["P", "4e", 0, 0.5957, 0.25], ["P", "8f", 0.1915, 0.0899, 0.6822], ["O", "8f", 0.0264, 0.2841, 0.9099], ["O", "8f", 0.0715, 0.47, 0.2443], ["O", "8f", 0.1444, 0.0953, 0.1517], ["O", "8f", 0.1547, 0.2546, 0.5697], ["O", "8f", 0.2035, 0.1518, 0.8701], ["O", "8f", 0.224, 0.4496, 0.3302]], "relaxed_in": "r²SCAN", "starting_structure": "a calculated one from the Materials Project"}, "ground_state": {"method": "r²SCAN", "program": "dft", "energy_above_hull_meV_per_atom": 0, "band_gap_eV": 5.31, "band_gap_with_spin_orbit_eV": 5.3, "magnetic_order": "none"}, "notes_on_the_results": {"notes": ["With 2% less and more volume (steps of 0.02 in ln V), and the shape and atoms relaxed, the pressure changes by +1.99 and −1.79 GPa, which is a bulk modulus of 94.5 GPa. Each 1% of volume changes a by 0.35%, b by 0.21% and c by 0.44%, and the angles too.", "The r²SCAN gap changes by +82 meV when squeezed and by −81 meV when stretched, so dE/d ln V is −4.07 eV and dE/dP is 43.1 meV per GPa.", "The least direct gap changes by +85 meV when squeezed and by −84 meV when stretched, so its dE/d ln V is −4.22 eV and its dE/dP is 44.6 meV per GPa."]}, "run_times": {"this_property": ["r²SCAN relaxation in a fixed cell, 7 runs (36 atoms, 100 k-points): from 38 s (4 steps) to 61 s (6 steps) on 16 vCPUs (AMD EPYC), summing to 5.6 min.", "r²SCAN single point with band energies, 3 runs (36 atoms, 30 k-points, bands at 33 k-points): 16 to 18 s each on 16 vCPUs (AMD EPYC), summing to 50 s.", "Together these used 1.7 vCPU-hours."]}}